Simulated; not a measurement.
{"formula": "Sr7ZrN6", "space_group": "Pbcn", "property": "orbital make-up of the electronic states", "method": {"name": "r²SCAN, with Löwdin's projections of the states", "program": "our DFT code", "known_error": "In our tests on 61 crystals, our DFT code and VASP agreed within 0.05 eV on a centre and 1 point on a share nine times in ten, but another choice of orbitals often changes a share by 10 to 60% of itself, and typically moves a centre by 0.1 eV, or by 0.3 for an early metal's d and 0.7 for a metal's p."}, "notes": ["Our DFT code projects the states on free atoms' orbitals, made orthogonal by Löwdin's method, and our own script averages over energy, so counts and shares are approximate.", "A shell's centre is the mean energy of the middle 80% of its filled states, over all its element's atoms, and its marks are the means around their 10% and 90% points. Its count includes its share of the bonds, so a formally empty shell has one too.", "What a shell has below the lowest energy that is counted, as in the 2s bands of N, O and F, is left out, so its count can be short.", "Energies are from the valence-band top, and states are counted down to −12 eV. A shell may have gaps between its marks, so its centre is a mean and needn't be a level. Weight in a distant band can pull a mark far out, and the centre too.", "The shares of the highest filled and the lowest empty state are means over any states that are degenerate with them. Those within 0.3 eV can differ, since a flatter band nearby can outweigh that state.", "The empty d shell of Sr is projected on for the shares, and not for the counts.", "The d shell of Sr is wide enough to take in part of the neighbours' states, so its weight in the filled states can be too high.", "The remaining notes are on the crystal's structure and ground state.", "The gap in r²SCAN is typically 20 to 30% too narrow, by our tests."], "caution": "Some of these results are doubtful; see the notes after them.", "values": {"filled_shells": {"Zr 4d": {"electrons_per_atom": 2.8, "centre_eV": -2.31, "lower_mark_eV": -9.8, "upper_mark_eV": -0.9}, "N 2p": {"electrons_per_atom": 4.7, "centre_eV": -0.81, "lower_mark_eV": -1.9, "upper_mark_eV": -0.1}}, "shares_within_0.3_eV_of_the_valence_band_top_percent": {"N 2p": 79, "Sr 4d": 15, "Zr 4d": 1, "the rest": 5}, "shares_within_0.3_eV_of_the_conduction_band_bottom_percent": {"Sr 4d": 20, "N 2p": 7, "Zr 4d": 4, "the rest": 69}, "shares_of_the_highest_filled_state_percent": {"N 2p": 84, "Sr 4d": 10, "Zr 4d": 1, "the rest": 6}, "shares_of_the_lowest_empty_state_percent": {"Sr 4d": 16, "N 2p": 5, "Zr 4d": 3, "the rest": 77}}, "structure": {"cell": {"a": 12.147, "b": 6.765, "c": 13.866}, "sites": [["Sr", "4c", 0, 0.0318, 0.25], ["Sr", "8d", 0.0399, 0.2252, 0.5111], ["Sr", "8d", 0.2178, 0.3895, 0.116], ["Sr", "8d", 0.2309, 0.3462, 0.87], ["Zr", "4c", 0, 0.5331, 0.25], ["N", "8d", 0.0829, 0.3461, 0.3434], ["N", "8d", 0.1208, 0.2791, 0.6913], ["N", "8d", 0.1603, 0.0999, 0.9955]], "relaxed_in": "r²SCAN", "starting_structure": "a calculated one from the Materials Project"}, "ground_state": {"method": "r²SCAN", "program": "our DFT code", "energy_above_hull_meV_per_atom": 28, "magnetic_order": "none"}, "notes_on_the_results": {"notes": ["The rest of the states lies in shells that aren't named, such as most elements' outer s, or in no orbital, as between the atoms. At the conduction-band bottom it is so large that the named shells are a poor description. Most metals' empty p shells aren't projected on, so their neighbours' counts and shares take in part of that weight."]}, "run_times": {"this_property": ["Our DFT code, r²SCAN single point with density of states, 2 runs (56 atoms, 36 k-points, 160-point k-mesh for the density of states): 4.1 to 5.7 min each on 16 vCPUs.", "Of these, the runs added for the analysis of the shells (methods run: r²SCAN) used 65 vCPU-minutes.", "Of these, the runs added for the analysis of the band edges (methods run: r²SCAN) used 91 vCPU-minutes.", "A calculation may also rest on runs that weren't added for it."]}}